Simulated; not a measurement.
{"formula": "MgTi2Pd8", "space_group": "C2/m", "property": "orbital make-up of the electronic states", "method": {"name": "r²SCAN, with Löwdin's projections of the states", "program": "our DFT code", "known_error": "In our tests on 61 crystals, our DFT code and VASP agreed within 0.05 eV on a centre and 1 point on a share nine times in ten, but another choice of orbitals often changes a share by 10 to 60% of itself, and typically moves a centre by 0.1 eV, or by 0.3 for an early metal's d and 0.7 for a metal's p."}, "notes": ["Our DFT code projects the states on free atoms' orbitals, made orthogonal by Löwdin's method, and our own script averages over energy, so counts and shares are approximate.", "A shell's centre is the mean energy of the middle 80% of its filled states, over all its element's atoms, and its marks are the means around their 10% and 90% points. Its count includes its share of the bonds, so a formally empty shell has one too.", "Energies are from the Fermi level, and states are counted down to −12 eV, or −17 for Ti 3d. A shell may have gaps between its marks, so its centre is a mean and needn't be a level. Weight in a distant band can pull a mark far out, and the centre too.", "Densities of states are of both spins, and are converged to about 5%, except beside narrow peaks and in dips. Those at the Fermi level are averaged over about 0.1 eV, so beside a steep edge they take in its tail.", "The rest of the states lies in shells that aren't named, such as most elements' outer s, or in no orbital, as between the atoms. Most metals' empty p shells aren't projected on, so their neighbours' counts and shares take in part of that weight."], "values": {"filled_shells": {"Ti 3d": {"electrons_per_atom": 2.7, "centre_eV": -2.64, "lower_mark_eV": -4.9, "upper_mark_eV": -0.3}, "Pd 4d": {"electrons_per_atom": 9.3, "centre_eV": -3.17, "lower_mark_eV": -4.9, "upper_mark_eV": -1.3}}, "states_at_the_fermi_level_per_eV_per_atom": 0.62, "mean_states_per_eV_per_atom_in_ranges_from_the_fermi_level": {"−1.5 to 0 eV": 0.78, "−0.3 to 0 eV": 0.52, "0 to 0.3 eV": 0.6, "0 to 1.5 eV": 0.71}, "shares_at_the_fermi_level_percent": {"Ti 3d": 38, "Pd 4d": 32, "the rest": 30}, "states_at_the_fermi_level_per_eV_per_atom_of_its_element": {"Ti 3d": 1.3, "Pd 4d": 0.27}}, "structure": {"cell": {"a": 13.938, "b": 3.948, "c": 6.342, "beta": 106.93}, "sites": [["Mg", "2a", 0, 0, 0], ["Ti", "4i", 0.2792, 0, 0.3337], ["Pd", "4i", 0.1015, 0, 0.4633], ["Pd", "4i", 0.1794, 0, 0.9165], ["Pd", "4i", 0.3522, 0, 0.7936], ["Pd", "4i", 0.4566, 0, 0.2759]], "relaxed_in": "r²SCAN", "starting_structure": "a calculated one from the Alexandria database"}, "ground_state": {"method": "r²SCAN", "program": "our DFT code", "energy_above_hull_meV_per_atom": 80, "magnetic_order": "none"}, "notes_on_the_results": {"notes": ["Within 1.5 eV of the Fermi level the density of states, per eV and atom and averaged over about 0.1 eV, is highest (1.33) at the lower end of that range. Within 1.5 eV of the Fermi level it is lowest (0.41) at −0.35 eV."]}, "run_times": {"this_property": ["Our DFT code, r²SCAN single point with density of states (11 atoms, 486 k-points, 3,179-point k-mesh for the density of states): 90 s on 16 vCPUs (Intel Xeon)."]}}